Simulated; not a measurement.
{"formula": "Ba2GeTe4", "space_group": "Ama2", "property": "piezoelectric response", "method": {"name": "r²SCAN+rVV10, from the Berry phases and stresses of strained cells, the Born charges and the vibrations at Γ, at 0 K, with the response to a field in r²SCAN", "program": "dft", "known_error": "In our tests of r²SCAN on three crystals like wurtzite, d₃₃ was 2 to 20% from the measured one, and a soft crystal's coefficients, or those whose electrons' and atoms' parts largely cancel, can be much further off."}, "notes": ["The coefficients are the independent ones of one domain, in Voigt's notation, with x along a and y in the plane of a and b. e is for a held strain, and d for a free crystal. Both change sign in the inverted crystal.", "The values leave out spin–orbit coupling.", "The remaining notes are on the crystal's structure and ground state.", "Without spin–orbit coupling, a narrow gap in r²SCAN+rVV10 of a compound of Sb, Te, Hg or Tl can be too wide as well as too narrow.", "With spin–orbit coupling a gap in r²SCAN+rVV10 is usually too narrow, so it needn't be nearer the real one than the gap without."], "values": {"largest_longitudinal_e_C_per_m2": 0.53, "largest_longitudinal_d_pC_per_N": 22.1, "largest_shear_d_pC_per_N": 42.5, "size_of_hydrostatic_d_pC_per_N": 4.3, "largest_longitudinal_g_mV_m_per_N": 171, "largest_thickness_coupling_k2_percent": 5.7, "largest_shear_thickness_coupling_k2_percent": 16.3, "largest_clamped_film_e31f_C_per_m2": 0.69, "largest_harvesting_figure_GPa": 4.1, "e_C_per_m2": {"e15": -0.51, "e24": 0.21, "e31": -0.47, "e32": 0.06, "e33": 0.27}, "d_pC_per_N": {"d15": -42.5, "d24": 16.9, "d31": -21.3, "d32": 2.3, "d33": 14.7}, "elastic_constants_GPa": {"C11": 38.5, "C12": 11.0, "C13": 22.5, "C22": 32.1, "C23": 15.2, "C33": 48.2, "C44": 12.5, "C55": 12.0, "C66": 11.4}}, "structure": {"cell": {"a": 11.383, "b": 11.529, "c": 8.26}, "sites": [["Ba", "4a", 0, 0, 0], ["Ba", "4b", 0.25, 0.1984, 0.4372], ["Ge", "4b", 0.25, 0.2781, 0.9632], ["Te", "4b", 0.25, 0.0798, 0.8104], ["Te", "4b", 0.25, 0.4317, 0.7321], ["Te", "8c", 0.0583, 0.2922, 0.1345]], "relaxed_in": "r²SCAN+rVV10", "starting_structure": "a calculated one, made by putting other elements into a structure from the Materials Project or the Crystallography Open Database and relaxing it with the learned potential PET-OMat"}, "ground_state": {"method": "r²SCAN+rVV10", "program": "dft", "energy_above_hull_meV_per_atom": 37, "magnetic_order": "none"}, "notes_on_the_results": {"notes": ["The longitudinal e is largest in size along (x, y, z) = (0.85, 0.00, 0.53), at −0.53 C/m². Of that, −0.24 comes from the electrons with the atoms held, and −0.29 from the atoms' shifts.", "A plate's most nearly longitudinal thickness vibration has a coupling k² of up to 5.7%, with the plate's normal along (x, y, z) = (0.87, 0.00, 0.49). Along it, the static permittivity with the cell held is 12.4, and the stiffness against stretching is 42 GPa. A shear thickness vibration's k² is up to 16.3%, with the normal along a. Its motion is along (x, y, z) = (0.00, 0.00, 1.00), with an e of 0.51 C/m² in size and a stiffness at zero field of 12.0 GPa. The static permittivity along that normal is 12.6.", "In a film that its substrate holds in the plane, the transverse coefficient e₃₁,f, which is the charge on its faces for a stretch in the plane, is up to 0.69 C/m² in size, with the film's normal along (x, y, z) = (0.87, 0.00, 0.50). With that normal, e₃₁,f is +0.69 C/m² for a stretch along (x, y, z) = (−0.50, 0.00, 0.87), against +0.18 for one across that. Of the +0.69, +0.30 comes from the electrons with the atoms held, and +0.39 from the atoms' shifts. The harvesting figure e₃₁,f²/ε is up to 4.1 GPa, with the normal along (x, y, z) = (0.87, 0.00, 0.50), where the film's relative permittivity is 13.1.", "In size, the largest longitudinal d is 22.1 pC/N, along (x, y, z) = (0.85, 0.00, 0.52). The largest voltage coefficient g of a plate with electrodes on its faces, which is d over the free crystal's permittivity, both along its normal, is 171 mV m/N, along (x, y, z) = (0.85, 0.00, 0.53). The largest shear coefficient of any cut is 42.5 pC/N in size, with the field along a, and the shear in a plane that contains the field. The hydrostatic coefficient, which is the polarisation that an equal pressure on all sides gives, is 4.3 pC/N in size. For a field along the polar axis, in whichever sense gives the larger result, the least of the three principal strain coefficients is −14.7 pC/N."]}, "run_times": {"this_property": ["r²SCAN+rVV10 finite-difference Γ-point phonons with their ground state (14 atoms, 48 k-points): 6.0 min on 16 vCPUs (Intel Xeon).", "r²SCAN DFPT permittivity and Born charges with their ground state (14 atoms, 48 k-points, further k-points of its own for the field's response): 96 s on 16 vCPUs (Intel Xeon).", "r²SCAN+rVV10 single point with Berry-phase polarisation (14 atoms, 75 k-points): 92 s on 4 vCPUs (Intel Xeon).", "r²SCAN+rVV10 single point with Berry-phase polarisation, 6 runs (14 atoms, 75 k-points): 28 to 49 s each on 16 vCPUs (Intel Xeon), summing to 3.7 min.", "Together these used 3.1 vCPU-hours."]}}